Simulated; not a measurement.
{"formula": "C20H24CoN14O4", "space_group": "P-1", "property": "refractive index and optical absorption", "method": {"name": "r²SCAN+rVV10 by independent particles, moved to HSE06's gap, without excitons, local fields, phonons or spin–orbit coupling", "program": "dft", "known_error": "We have no test on magnets, and in our tests on 54 other crystals with direct gaps over 1.2 eV, it missed the refractive index measured below the gap by 3% on average."}, "notes": ["The onsets share the error of HSE06's gap. In our tests on 44 magnetic insulators of 3d metals, HSE06 missed the measured gap, mostly an edge of absorption, by 0.7 eV on average, and was usually too wide.", "Coordinates of k are in the reciprocal axes of the conventional cell.", "The remaining notes are on the crystal's structure and ground state.", "Without a U, the gap in r²SCAN+rVV10 of a compound with moments on an open d shell can be several times too narrow.", "r²SCAN+rVV10 can choose the wrong magnetic order, or give one to a crystal that really has none."], "caution": "Some of these results are doubtful; see the notes after them.", "values": {"refractive_index_at_long_wavelengths": 1.67, "electronic_permittivity": 2.79, "refractive_index_at_589_nm": 1.69, "refractive_index_at_589_nm_by_polarisation": {"at 31° from b": 1.55, "at 37° from a": 1.71, "at 13° from c": 1.8}, "birefringence_at_long_wavelengths": 0.235, "birefringence_at_589_nm": 0.253, "abbe_number": 45, "onset_of_direct_absorption_at_1_per_μm_eV": 5.42, "onset_above_band_gap_eV": 1.08, "onset_of_direct_absorption_at_10_per_μm_eV": 6.51, "direct_absorption_at_589_nm_per_μm": 0, "efficiency_of_an_ideal_solar_cell_0.5_μm_thick_by_direct_absorption_percent": 0.0}, "structure": {"cell": {"a": 7.594, "b": 8.469, "c": 9.864, "alpha": 70.78, "beta": 84.66, "gamma": 77.5}, "sites": [["Co", "1a", 0, 0, 0], ["C", "2i", 0.1007, 0.7754, 0.7928], ["C", "2i", 0.1221, 0.2879, 0.0706], ["C", "2i", 0.2125, 0.4785, 0.1893], ["C", "2i", 0.2382, 0.4696, 0.4427], ["C", "2i", 0.3027, 0.4033, 0.3319], ["C", "2i", 0.3199, 0.4024, 0.5747], ["C", "2i", 0.4486, 0.266, 0.3555], ["C", "2i", 0.4442, 0.7951, 0.2641], ["C", "2i", 0.4684, 0.2672, 0.5977], ["C", "2i", 0.4676, 0.8014, 0.5128], ["O", "2i", 0.0378, 0.1284, 0.5786], ["O", "2i", 0.1318, 0.142, 0.8241], ["N", "2i", -0.006, 0.1964, 0.0915], ["N", "2i", 0.039, 0.673, 0.741], ["N", "2i", 0.1029, 0.3665, 0.1693], ["N", "2i", 0.2505, 0.8953, 0.1016], ["N", "2i", 0.2722, 0.8725, 0.2405], ["N", "2i", 0.4023, 0.8373, 0.0429], ["N", "2i", 0.4726, 0.2267, 0.8569], ["H", "2i", 0.0174, 0.2033, 0.4808], ["H", "2i", 0.0818, 0.88, 0.3751], ["H", "2i", 0.1185, 0.151, 0.7228], ["H", "2i", 0.1246, 0.6015, 0.181], ["H", "2i", 0.1246, 0.5762, 0.4243], ["H", "2i", 0.2132, 0.8341, 0.7447], ["H", "2i", 0.2289, 0.2971, -0.0109], ["H", "2i", 0.2504, 0.1616, 0.8367], ["H", "2i", 0.2712, 0.4575, 0.6591], ["H", "2i", 0.3103, 0.4964, 0.0999], ["H", "2i", 0.3536, 0.9077, 0.4949], ["H", "2i", 0.4949, 0.2115, 0.2698]], "relaxed_in": "r²SCAN+rVV10", "starting_structure": "a measured one from the Crystallography Open Database"}, "ground_state": {"method": "r²SCAN+rVV10", "program": "dft", "energy_above_hull_meV_per_atom": 216, "magnetic_order": "ferromagnetic", "kind_of_order_is_decided_in_this_method": false}, "notes_on_the_results": {"notes": ["Every transition is moved up by 2.58 eV, which makes the least direct gap 4.41 eV, as in HSE06. The band gap in HSE06 is 4.34 eV, and without phonons nothing is absorbed between the two.", "The transition across r²SCAN+rVV10's least direct gap, at the zone-boundary point k = (0.5, 0.5, 0.5), is forbidden or nearly so: its Kane energy 2|p|²/m is under 0.01 eV. The first transition at that point whose mean Kane energy is 1 eV or more lies 2.35 eV higher.", "Direct absorption that is under 1 per μm, but can still matter in a thick piece, begins at the least direct gap of 4.41 eV.", "Some polarisation reaches 1 per μm at 5.40 eV, and each has done so by 5.68 eV. But they don't all reach it at once until 6.25 eV.", "Up to 11 eV, the mean ε₂, smoothed, has 5 peaks, of which the lowest in energy and the most prominent are 0.24 at 5.6 eV, 3.7 at 6.8 eV, 3.3 at 7.8 eV and 2.6 at 9.4 eV.", "The shift exceeds the gap that it corrects, so the strength of the absorption near the edge is uncertain. Where that absorption is strong, the index is uncertain too, even at long wavelengths. In a magnet one shift for all transitions is crude, and those within an ion's own shell, which colour many such crystals, are missing. Local fields would lower the index and the absorption most for light polarised perpendicular to its chains.", "The remaining notes are on the crystal's structure and ground state.", "Its volume ends 6% smaller than in the measured structure from which it began. The calculation leaves out thermal and zero-point expansion.", "The magnetic order is undecided, since the lowest states are too close to rank with confidence. The spins lie 7.6 Å or more apart and hardly couple, so they would be paramagnetic at all but the lowest temperatures."]}, "run_times": {"this_property": ["HSE06 single point with band energies (63 atoms, 12 k-points, bands at 6 k-points, spin-polarised): 1.9 min on 16 vCPUs (AMD EPYC).", "r²SCAN+rVV10 single point with independent-particle optics, 2 runs (63 atoms, 90 k-points, spin-polarised): 3.5 min (1 k-point for the optics, 86 empty bands) and 73 min (151 empty bands) on 16 vCPUs (AMD EPYC).", "Together these used 21 vCPU-hours."]}}